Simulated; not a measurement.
{"formula": "Cs3PaSn2Te6", "space_group": "C2/m", "property": "electric field gradients and quadrupole couplings", "method": {"name": "r²SCAN+rVV10", "program": "dft", "known_error": "In our tests on 74 crystals, 83 quadrupole couplings of various elements lay typically 10% from the measured ones, and within 25% four times in five, though small ones can be far off."}, "notes": ["The gradients are for atoms at rest. Vzz is the tensor's principal value of largest size. A coupling is the size of eQVzz/h, for the isotope's tabulated quadrupole moment Q (Stone, IAEA, INDC(NDS)-0833, 2021). A site's number counts its element's sites in the structure's order. The gradients are calculated with harder PAW data than usual, which can change the gradients at elements other than Pa by about a tenth.", "Spin–orbit coupling is left out, which can move the gradients at and beside Pa, Sn and Te. In our tests it moved some heavy elements' by next to nothing, and Bi's in Bi₂Se₃ by over half.", "The remaining notes are on the crystal's structure and ground state.", "Few compounds of Pa have been made, so a missing competing phase is likelier than usual.", "Without spin–orbit coupling, a narrow gap in r²SCAN+rVV10 of a compound of Sb, Te, Hg or Tl can be too wide as well as too narrow.", "With spin–orbit coupling a gap in r²SCAN+rVV10 is usually too narrow, so it needn't be nearer the real one than the gap without."], "structure": {"cell": {"a": 8.022, "b": 13.857, "c": 9.075, "beta": 106.95}, "sites": [["Cs", "2a", 0, 0, 0], ["Cs", "4g", 0, 0.3249, 0], ["Pa", "2d", 0, 0.5, 0.5], ["Sn", "4h", 0, 0.1654, 0.5], ["Te", "4i", 0.2479, 0, 0.692], ["Te", "8j", 0.2206, 0.3414, 0.6877]], "relaxed_in": "r²SCAN+rVV10", "starting_structure": "a calculated one from the Alexandria database"}, "values": {"sites": {"Cs1": {"Vzz_1e21_V_per_m2": -9.62, "asymmetry": 0.11, "isotope": "133Cs", "quadrupole_coupling_size_MHz": 0.798, "highest_NQR_line_MHz": 0.171}, "Cs2": {"Vzz_1e21_V_per_m2": -9.35, "asymmetry": 0.04, "isotope": "133Cs", "quadrupole_coupling_size_MHz": 0.776, "highest_NQR_line_MHz": 0.166}, "Pa": {"Vzz_1e21_V_per_m2": 12.2, "asymmetry": 0.15, "Vzz_axis": "at 58° to its shortest bond (to Te)"}, "Sn": {"Vzz_1e21_V_per_m2": -1.96, "asymmetry": 0.21}, "Te1": {"Vzz_1e21_V_per_m2": -14.2, "asymmetry": 0.11}, "Te2": {"Vzz_1e21_V_per_m2": -14.2, "asymmetry": 0.05}}}, "ground_state": {"method": "r²SCAN+rVV10", "program": "dft", "energy_above_hull_meV_per_atom": 0, "magnetic_order": "none"}, "run_times": {"this_property": ["r²SCAN+rVV10 single point with electric field gradients (12 atoms, 100 k-points, 800 eV cutoff): 66 s on 16 vCPUs (Intel Xeon)."]}}